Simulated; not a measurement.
{"formula": "Y3Ir2Ge3", "space_group": "Cmcm", "property": "Bader charges", "method": {"name": "r²SCAN, with Bader's analysis of the density", "program": "our DFT code", "known_error": "In our tests on over 100 crystals, our DFT code's and VASP's mean charges of an element differed by 0.01 e in the median, and by about 0.3 e at most, in perchlorates, where our DFT code's match a calculation with all the electrons."}, "notes": ["Sites are numbered by element in the order of the structure's list, and are given only where an element's atoms differ by 0.05 e or more.", "A Bader charge is not an oxidation state: in a salt it's usually smaller, and in an alloy it also counts how the atoms share the space.", "Our own script averages the atoms' charges, and gives any maximum of the density on a bond between two like atoms of a non-metal or metalloid to those atoms.", "Electrons between the atoms, as in an electride, count as an atom's unless the density has a maximum there.", "The values leave out spin–orbit coupling."], "values": {"mean_charges_e": {"Y": 1.71, "Ir": -1.61, "Ge": -0.64}, "charges_of_unlike_sites_e": {"Ge1": -1.25, "Ge2": -0.33}, "mean_basin_volumes_Å3": {"Y": 15.4, "Ir": 25.5, "Ge": 21.3}}, "structure": {"cell": {"a": 4.296, "b": 10.48, "c": 14.302}, "sites": [["Y", "4c", 0, 0.1409, 0.25], ["Y", "8f", 0, 0.415, 0.1099], ["Ir", "8f", 0, 0.2998, 0.6019], ["Ge", "4c", 0, 0.8411, 0.25], ["Ge", "8f", 0, 0.1254, 0.0355]], "relaxed_in": "r²SCAN", "starting_structure": "a calculated one from the Materials Cloud three-dimensional crystals database, as copied in the data set Massive Atomic Diversity"}, "ground_state": {"method": "r²SCAN", "program": "our DFT code", "energy_above_hull_meV_per_atom": 0, "magnetic_order": "none"}, "run_times": {"this_property": ["Our DFT code, r²SCAN single point with Bader charges (16 atoms, 288 k-points): 17 s on 16 vCPUs (AMD EPYC)."]}}